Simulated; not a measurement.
{"film": "hydrogenated amorphous silicon carbonitride (SiCN:H) with 39% H", "gas": "CH₃OH", "bond": "Si–CH₃", "reaction": "Si–CH₃ + CH₃OH → Si–OCH₃ + CH₄", "method": "Plane-wave PAW DFT in VASP 6.6.1, at Γ, in fixed periodic cells with one molecule and no spin. The learned potential PET-MAD, with D3(BJ), proposed paths from each bond's roomiest sides, chose the bonds that DFT repeats, and chose the optimiser's steps. r²SCAN+rVV10 converged every minimum and saddle on its own forces at 400 eV, and relaxed down both sides of each saddle. Vibrations, and the energies that an outcome or a doubt quotes, are also at those settings. The other energies are single points at those structures, at 600 eV and with harder PAW datasets for most non-metals, in r²SCAN+rVV10, r²SCAN, rev-vdW-DF2 and PBE0-D3(BJ), of which the last three may prefer other structures. The top and the products were also tried as a triplet and with opposed spins, in r²SCAN+rVV10.", "cells": "The film is modelled by 5 periodic cells, with no surface, which were chosen from 12 for a low energy and a wide gap. Each was built from chosen groups, with no dangling bond, by Wooten, Winer and Weaire's bond switching on our own rough springs, at a chosen 1.9 g/cm³, so its chemistry is assumed, and a deposited film has more defects. The learned potential PET-MAD-S 1.6 then relaxed each, with or without a brief anneal, and kept whichever of 50 or more local disturbances lowered it, and r²SCAN+rVV10 relaxed it to zero stress. This record uses 5 of them, with their atoms relaxed again in VASP.", "atoms_in_a_cell": {"Si": 36, "N": 22, "C": 28, "H": 54}, "check_against_measurements": "These reactions missed our check against the literature, which is thin, and covers only H₂O and H₂ at Si–O, Ge–O, Si–Si and Si–N. With zero-point energies, r²SCAN+rVV10's lowest energies of reaction were 0.5 to 1.6 eV under four measured enthalpies, in silica, a sodium silicate and amorphous silicon, with one sign right. That mean error of 1.1 eV, or 530% of their size, misses both our first mark of 35% and the looser 0.3 eV that replaced it. Looking afterwards, we found each measured value between our lowest and typical ones, so these quickly made cells' most strained bonds are probably weaker than those that such measurements see. Only two of three measured orders were right, as H₂ came out harder to free from silicon than from its nitride. Two barriers met their mark of 25% on average, which says little: H₂'s release from silicon was 36% too high, and SiO₂'s typical barrier for H₂O matched a value that a model only extrapolates from the growth of cracks.", "known_errors": "In 14 such reactions of small molecules, all four functionals put the top too low against CCSD(T), by 0.16 to 0.23 eV on average (12 to 18%). So their agreement doesn't bound the error, and a rate may be 10³ to 10⁴ times too high at 25 °C, though tunnelling would raise the true one. Their energies of reaction were 0.03 to 0.05 eV off (4 to 8%). At 26 bonds in films, none of them a sulphide or selenide, our second DFT code agreed in r²SCAN+rVV10 to about 0.01 eV (1 to 2%). So did a 2×2×2 mesh, but for In₂O₃ and silicon's Si–Si, where it was 0.05 to 0.08 eV higher (3 to 13%). The search can miss the molecule's lowest pose near a bond, which leaves a barrier too low. The rest is by the learned potential. In a cell twice as wide, tops moved by 0.05 eV on average (3%) and products by 0.08 eV (13%), mostly down. The choice of random bonds leaves a typical value unsure by about 0.2 eV (11% of a top, and 27% of an energy of reaction), and a lowest value depends on these cells' few most strained bonds. In eight cases of silicon's compounds with no metal, a search with twice the effort moved no lowest or median top or energy of reaction by over 0.07 eV (7% of their mean size).", "definitions": "The molecule H–Y splits across one of the film's bonds M–X, to give M–Y and X–H. Here M is Si, X is C, and Y is the molecule's O. Energies over the free gas include the strain of making room in a cell of fixed volume, which a surface would spare, and which can outweigh the bonds' own energies in a dense film or for a large molecule. The molecule reacts alone, inside the film. A second molecule, a surface, a charge or a radical can lower the barrier greatly. Other reactions, as where H goes to an atom that isn't bonded to M, weren't searched, and may be easier or end lower. These products too may lie lower once they have moved further apart. The top is the path's highest saddle, and the barrier counts from the lowest minimum found before it, which is usually the intact molecule near the bond or bound to M. Its way through the film to that minimum isn't included, and may be the slower step. The potential also proposed other forms of the molecule and of the products near the path's two ends, and the ways between those and the path weren't followed. The energy of reaction is that of the products' lowest form found, with the molecule that leaves taken to the gas. Where the film relaxed lower once the gas was taken away, energies count from that. Rates are for one bond, by harmonic transition-state theory, with no tunnelling or back reaction. Only the molecule, M, X and X's own H vibrate, none more softly than 60 cm⁻¹. A prefactor goes with the barrier as given, and so holds the zero-point term. The rate at 1 bar is the rate once there times the chance that a molecule is there, in equilibrium with an ideal gas, and free energies have each gas at 1 bar. The film needn't last at these temperatures.", "search": "The cells have 20 such bonds. The potential searched 20 at random. At the random ones it found a saddle at 20. Those counts aren't DFT's.", "summary_eV": {"the lowest top over the free gas": {"r²SCAN+rVV10": 1.21, "r²SCAN": 1.58, "rev-vdW-DF2": 1.18, "PBE0-D3(BJ)": 1.31}, "the barrier at the bond with the lowest top": {"r²SCAN+rVV10": 1.7, "r²SCAN": 1.73, "rev-vdW-DF2": 1.61, "PBE0-D3(BJ)": 1.76}, "the lowest energy of reaction": {"r²SCAN+rVV10": -1.56, "r²SCAN": -1.47, "rev-vdW-DF2": -1.46, "PBE0-D3(BJ)": -1.43}, "a typical top over the free gas": {"r²SCAN+rVV10": 1.78, "r²SCAN": 2.14, "rev-vdW-DF2": 1.73, "PBE0-D3(BJ)": 1.93, "note": "It's over 3 bonds."}, "a typical barrier": {"r²SCAN+rVV10": 2.41, "r²SCAN": 2.44, "rev-vdW-DF2": 2.31, "PBE0-D3(BJ)": 2.53, "note": "It's over 3 bonds."}, "a typical energy of reaction": {"r²SCAN+rVV10": -1.35, "r²SCAN": -1.28, "rev-vdW-DF2": -1.27, "PBE0-D3(BJ)": -1.23, "note": "It's over 3 bonds."}}, "methods_agree_on": {"the sign of the lowest energy of reaction": true, "the sign of a typical energy of reaction": true, "the order of the bonds' tops": true, "the order of their energies of reaction": true}, "bonds": [{"cell": 1, "atoms_M_and_X": [11, 84], "chosen_for": "being typical", "outcome": "The path has one saddle. The barrier counts from another minimum of the molecule's, which lies 0.05 eV under the path's start.", "over_the_free_gas_and_the_bare_film_eV": {"before the top": {"r²SCAN+rVV10": -0.6, "r²SCAN": -0.3, "rev-vdW-DF2": -0.57, "PBE0-D3(BJ)": -0.58}, "top": {"r²SCAN+rVV10": 1.72, "r²SCAN": 2.09, "rev-vdW-DF2": 1.71, "PBE0-D3(BJ)": 1.86}, "products": {"r²SCAN+rVV10": -1.37, "r²SCAN": -1.3, "rev-vdW-DF2": -1.28, "PBE0-D3(BJ)": -1.26}}, "barrier_eV": {"r²SCAN+rVV10": 2.32, "r²SCAN": 2.39, "rev-vdW-DF2": 2.28, "PBE0-D3(BJ)": 2.43}, "r²SCAN+rVV10": {"zero-point_energies_to_add_eV": {"before the top": 0.03, "top": -0.07, "products": -0.03}, "top's_imaginary_wavenumber_with_the_rest_of_the_film_held_per_cm": 1057, "bare_film": {"M's_neighbours_Å": "N 1.71, N 1.77, N 1.78, C 1.86", "X's_neighbours_Å": "H 1.10, H 1.10, H 1.10, Si 1.86", "angles_at_X_from_M_degrees": [109, 112, 113], "distances_Å": {"M–X": 1.86}, "Bader_charges": {"M": 3.03, "X": -0.72}, "gap_at_Γ_eV": {"r²SCAN+rVV10": 3.94, "PBE0-D3(BJ)": 5.49}}, "before the top": {"distances_Å": {"M–X": 1.87, "M–Y": 4.26, "Y–H": 0.97, "X–H": 4.19}, "Bader_charges": {"M": 3.03, "X": -0.72, "Y": -1.19, "H": 0.61}, "Y's_neighbours_Å": "H 0.97, C 1.43", "gap_at_Γ_eV": {"r²SCAN+rVV10": 3.93, "PBE0-D3(BJ)": 5.52}}, "top": {"distances_Å": {"M–X": 2.28, "M–Y": 1.91, "Y–H": 1.18, "X–H": 1.4}, "Bader_charges": {"M": 3.04, "X": -0.59, "Y": -1.28, "H": 0.48}, "gap_at_Γ_eV": {"r²SCAN+rVV10": 3.92, "PBE0-D3(BJ)": 5.5}}, "products": {"distances_Å": {"M–Y": 1.64}, "Bader_charges": {"M": 3.13, "Y": -1.4}, "Y's_neighbours_Å": "C 1.42, Si 1.64", "gap_at_Γ_eV": {"r²SCAN+rVV10": 3.96, "PBE0-D3(BJ)": 5.53}}, "atoms_about_M_at_the_top_Å": "Si(M) 0.00 0.00 0.00; N -1.23 -0.46 -1.15; N -0.55 -1.16 1.25; N 1.51 -0.06 -0.96; H(H) 0.22 1.78 0.51; O(Y) 0.78 1.14 1.32; H -1.54 -1.29 1.02; C(X) -0.73 2.11 -0.47; H -1.55 0.35 -1.67; H -1.79 1.99 -0.23; H -0.58 2.12 -1.56; H -0.86 1.04 2.63; C 0.13 1.49 2.56; Si 2.60 1.31 -1.05; H -0.44 3.11 -0.13; H 1.84 2.56 -1.15; H 0.76 1.13 3.38; H 0.06 2.58 2.62; H 2.82 1.95 2.45", "rates": {"25 °C": {"log10_prefactor_per_s": 12.6, "log10_rate_once_there_per_s": -26.6, "log10_rate_at_1_bar_per_s": -26.6, "its_range_over_the_methods": [-30.4, -25.9], "free_energy_of_reaction_eV": -1.32}, "400 °C": {"log10_prefactor_per_s": 11.5, "log10_rate_once_there_per_s": -5.9, "log10_rate_at_1_bar_per_s": -8.5, "its_range_over_the_methods": [-11.2, -8.4], "free_energy_of_reaction_eV": -1.24}, "900 °C": {"log10_prefactor_per_s": 11.2, "log10_rate_once_there_per_s": 1.2, "log10_rate_at_1_bar_per_s": -2.9, "its_range_over_the_methods": [-4.5, -2.8], "free_energy_of_reaction_eV": -1.14}}}}, {"cell": 2, "atoms_M_and_X": [26, 84], "chosen_for": "being typical", "outcome": "The path has one saddle. The barrier counts from another minimum of the molecule's, which lies 0.25 eV under the path's start.", "over_the_free_gas_and_the_bare_film_eV": {"before the top": {"r²SCAN+rVV10": -0.68, "r²SCAN": -0.33, "rev-vdW-DF2": -0.63, "PBE0-D3(BJ)": -0.66}, "top": {"r²SCAN+rVV10": 1.84, "r²SCAN": 2.2, "rev-vdW-DF2": 1.79, "PBE0-D3(BJ)": 1.97}, "products": {"r²SCAN+rVV10": -1.32, "r²SCAN": -1.24, "rev-vdW-DF2": -1.24, "PBE0-D3(BJ)": -1.18}}, "barrier_eV": {"r²SCAN+rVV10": 2.52, "r²SCAN": 2.53, "rev-vdW-DF2": 2.42, "PBE0-D3(BJ)": 2.63}, "r²SCAN+rVV10": {"zero-point_energies_to_add_eV": {"before the top": 0.06, "top": -0.08, "products": -0.03}, "top's_imaginary_wavenumber_with_the_rest_of_the_film_held_per_cm": 1087, "bare_film": {"M's_neighbours_Å": "H 1.49, C 1.87, C 1.87, C 1.92", "X's_neighbours_Å": "H 1.09, H 1.09, H 1.10, Si 1.87", "angles_at_X_from_M_degrees": [105, 113, 114], "distances_Å": {"M–X": 1.87}, "Bader_charges": {"M": 2.74, "X": -0.72}, "gap_at_Γ_eV": {"r²SCAN+rVV10": 3.89, "PBE0-D3(BJ)": 5.46}}, "before the top": {"distances_Å": {"M–X": 1.87, "M–Y": 5.49, "Y–H": 0.98, "X–H": 5.02}, "Bader_charges": {"M": 2.74, "X": -0.69, "Y": -1.21, "H": 0.63}, "Y's_neighbours_Å": "H 0.98, C 1.42", "gap_at_Γ_eV": {"r²SCAN+rVV10": 3.92, "PBE0-D3(BJ)": 5.5}}, "top": {"distances_Å": {"M–X": 2.23, "M–Y": 2.05, "Y–H": 1.21, "X–H": 1.38}, "Bader_charges": {"M": 2.73, "X": -0.54, "Y": -1.25, "H": 0.44}, "gap_at_Γ_eV": {"r²SCAN+rVV10": 3.86, "PBE0-D3(BJ)": 5.46}}, "products": {"distances_Å": {"M–Y": 1.65}, "Bader_charges": {"M": 2.87, "Y": -1.4}, "Y's_neighbours_Å": "C 1.42, Si 1.65", "gap_at_Γ_eV": {"r²SCAN+rVV10": 3.88, "PBE0-D3(BJ)": 5.46}}, "atoms_about_M_at_the_top_Å": "Si(M) 0.00 0.00 0.00; H -1.41 -0.37 0.34; H(H) 1.30 -0.61 1.20; C 0.13 -0.55 -1.79; C -0.05 1.92 0.02; O(Y) 1.99 -0.41 0.23; C(X) 0.23 -1.04 1.97; H 0.29 -1.64 -1.86; H -0.41 -1.87 1.68; H -0.30 -0.34 2.61; Si -1.77 2.19 -0.87; H -2.07 0.48 2.08; C 2.51 -1.71 -0.07; H 1.86 -2.49 0.33; H 1.06 -1.46 2.57; H 2.60 -1.84 -1.15; H 3.16 1.02 0.87; H 2.87 0.00 -2.11; H 1.59 1.53 2.92; N 3.13 1.70 1.63; H 3.51 -1.80 0.38; H 1.31 -0.52 4.46", "rates": {"25 °C": {"log10_prefactor_per_s": 14.5, "log10_rate_once_there_per_s": -28.1, "log10_rate_at_1_bar_per_s": -28.1, "its_range_over_the_methods": [-31.9, -26.3], "free_energy_of_reaction_eV": -1.25}, "400 °C": {"log10_prefactor_per_s": 13.3, "log10_rate_once_there_per_s": -5.6, "log10_rate_at_1_bar_per_s": -9.1, "its_range_over_the_methods": [-11.8, -8.7], "free_energy_of_reaction_eV": -1.17}, "900 °C": {"log10_prefactor_per_s": 12.9, "log10_rate_once_there_per_s": 2.1, "log10_rate_at_1_bar_per_s": -3.1, "its_range_over_the_methods": [-4.7, -2.9], "free_energy_of_reaction_eV": -1.04}}}}, {"cell": 3, "atoms_M_and_X": [30, 83], "chosen_for": "low products", "outcome": "The path has one saddle.", "over_the_free_gas_and_the_bare_film_eV": {"before the top": {"r²SCAN+rVV10": -0.41, "r²SCAN": -0.03, "rev-vdW-DF2": -0.32, "PBE0-D3(BJ)": -0.4}, "top": {"r²SCAN+rVV10": 2.07, "r²SCAN": 2.47, "rev-vdW-DF2": 2.1, "PBE0-D3(BJ)": 2.14}, "products": {"r²SCAN+rVV10": -1.56, "r²SCAN": -1.47, "rev-vdW-DF2": -1.46, "PBE0-D3(BJ)": -1.43}}, "barrier_eV": {"r²SCAN+rVV10": 2.48, "r²SCAN": 2.5, "rev-vdW-DF2": 2.42, "PBE0-D3(BJ)": 2.54}, "r²SCAN+rVV10": {"zero-point_energies_to_add_eV": {"before the top": 0.08, "top": -0.05, "products": -0.03}, "top's_imaginary_wavenumber_with_the_rest_of_the_film_held_per_cm": 884, "bare_film": {"M's_neighbours_Å": "H 1.48, N 1.76, N 1.76, C 1.86", "X's_neighbours_Å": "H 1.09, H 1.10, H 1.10, Si 1.86", "angles_at_X_from_M_degrees": [105, 107, 120], "distances_Å": {"M–X": 1.86}, "Bader_charges": {"M": 2.9, "X": -0.75}, "gap_at_Γ_eV": {"r²SCAN+rVV10": 4.08, "PBE0-D3(BJ)": 5.67}}, "before the top": {"distances_Å": {"M–X": 1.85, "M–Y": 4.42, "Y–H": 0.98, "X–H": 3.34}, "Bader_charges": {"M": 2.9, "X": -0.76, "Y": -1.19, "H": 0.61}, "Y's_neighbours_Å": "H 0.98, C 1.42", "gap_at_Γ_eV": {"r²SCAN+rVV10": 4.06, "PBE0-D3(BJ)": 5.65}}, "top": {"distances_Å": {"M–X": 2.16, "M–Y": 1.87, "Y–H": 1.34, "X–H": 1.26}, "Bader_charges": {"M": 2.96, "X": -0.58, "Y": -1.29, "H": 0.38}, "gap_at_Γ_eV": {"r²SCAN+rVV10": 4.06, "PBE0-D3(BJ)": 5.66}}, "products": {"distances_Å": {"M–Y": 1.63}, "Bader_charges": {"M": 3.02, "Y": -1.41}, "Y's_neighbours_Å": "C 1.42, Si 1.63", "gap_at_Γ_eV": {"r²SCAN+rVV10": 4.09, "PBE0-D3(BJ)": 5.68}}, "atoms_about_M_at_the_top_Å": "Si(M) 0.00 0.00 0.00; H -1.26 0.57 -0.51; N 1.49 -0.37 -0.84; H(H) -0.43 -1.49 0.89; N 0.65 1.57 0.69; O(Y) -0.68 -1.69 -0.41; C(X) -0.48 -0.80 1.94; H -0.19 0.87 -2.31; H 1.55 -1.94 -0.01; H -1.35 -0.16 2.08; H 0.38 -0.51 2.53; C -2.09 -1.85 -0.50; Si 1.17 2.46 -0.83; H -2.60 -1.52 0.42; H -0.77 -1.79 2.33; H -2.50 -1.29 -1.35; N 1.66 -2.62 0.74; H -0.82 -2.54 -2.38; H -0.75 0.83 3.60; H -2.31 -2.92 -0.64; Si 0.24 -3.54 -2.31; H 1.73 -1.02 3.80", "rates": {"25 °C": {"log10_prefactor_per_s": 14.2, "log10_rate_once_there_per_s": -27.7, "log10_rate_at_1_bar_per_s": -30.9, "its_range_over_the_methods": [-37.5, -30.9], "free_energy_of_reaction_eV": -1.5}, "400 °C": {"log10_prefactor_per_s": 13.1, "log10_rate_once_there_per_s": -5.5, "log10_rate_at_1_bar_per_s": -11.7, "its_range_over_the_methods": [-14.6, -11.7], "free_energy_of_reaction_eV": -1.42}, "900 °C": {"log10_prefactor_per_s": 12.7, "log10_rate_once_there_per_s": 2.1, "log10_rate_at_1_bar_per_s": -4.9, "its_range_over_the_methods": [-6.6, -4.9], "free_energy_of_reaction_eV": -1.31}}}}, {"cell": 4, "atoms_M_and_X": [6, 85], "chosen_for": "a low top", "outcome": "The path has one saddle. The barrier counts from another minimum of the molecule's, which lies 0.09 eV under the path's start.", "over_the_free_gas_and_the_bare_film_eV": {"before the top": {"r²SCAN+rVV10": -0.49, "r²SCAN": -0.15, "rev-vdW-DF2": -0.43, "PBE0-D3(BJ)": -0.45}, "top": {"r²SCAN+rVV10": 1.21, "r²SCAN": 1.58, "rev-vdW-DF2": 1.18, "PBE0-D3(BJ)": 1.31}, "products": {"r²SCAN+rVV10": -1.34, "r²SCAN": -1.26, "rev-vdW-DF2": -1.26, "PBE0-D3(BJ)": -1.22}}, "barrier_eV": {"r²SCAN+rVV10": 1.7, "r²SCAN": 1.73, "rev-vdW-DF2": 1.61, "PBE0-D3(BJ)": 1.76}, "r²SCAN+rVV10": {"zero-point_energies_to_add_eV": {"before the top": 0.05, "top": -0.05, "products": -0.01}, "top's_imaginary_wavenumber_with_the_rest_of_the_film_held_per_cm": 896, "bare_film": {"M's_neighbours_Å": "N 1.73, N 1.73, C 1.86, C 1.86", "X's_neighbours_Å": "H 1.10, H 1.10, H 1.10, Si 1.86", "angles_at_X_from_M_degrees": [110, 111, 112], "distances_Å": {"M–X": 1.86}, "Bader_charges": {"M": 2.96, "X": -0.74}, "gap_at_Γ_eV": {"r²SCAN+rVV10": 3.81, "PBE0-D3(BJ)": 5.39}}, "before the top": {"distances_Å": {"M–X": 1.86, "M–Y": 5.52, "Y–H": 0.97, "X–H": 5.28}, "Bader_charges": {"M": 2.96, "X": -0.77, "Y": -1.17, "H": 0.61}, "Y's_neighbours_Å": "H 0.97, C 1.43", "gap_at_Γ_eV": {"r²SCAN+rVV10": 3.91, "PBE0-D3(BJ)": 5.47}}, "top": {"distances_Å": {"M–X": 2.18, "M–Y": 1.85, "Y–H": 1.11, "X–H": 1.51}, "Bader_charges": {"M": 2.99, "X": -0.58, "Y": -1.31, "H": 0.55}, "gap_at_Γ_eV": {"r²SCAN+rVV10": 3.79, "PBE0-D3(BJ)": 5.37}}, "products": {"distances_Å": {"M–Y": 1.64}, "Bader_charges": {"M": 3.07, "Y": -1.39}, "Y's_neighbours_Å": "C 1.43, Si 1.64", "gap_at_Γ_eV": {"r²SCAN+rVV10": 3.83, "PBE0-D3(BJ)": 5.41}}, "atoms_about_M_at_the_top_Å": "Si(M) 0.00 0.00 0.00; N -0.11 1.20 1.26; N -0.97 0.81 -1.26; O(Y) 1.57 0.14 -0.96; C -1.16 -1.46 -0.01; H(H) 1.85 -0.41 -0.04; C(X) 1.40 -1.15 1.20; H 0.53 1.05 2.04; H 0.66 -1.19 2.01; H -0.75 -2.39 0.39; H 1.57 -2.18 0.86; Si -2.41 -0.94 1.24; C 2.28 1.38 -1.24; H 1.83 2.20 -0.68; H 2.34 -0.80 1.68; Si -2.67 1.06 -0.82; H 2.20 1.56 -2.32; H 3.32 1.24 -0.96; H 3.21 -3.04 1.48; H 4.19 -1.97 -0.79; H 2.64 -2.67 3.35", "rates": {"25 °C": {"log10_prefactor_per_s": 13.7, "log10_rate_once_there_per_s": -15.1, "log10_rate_at_1_bar_per_s": -15.8, "its_range_over_the_methods": [-22.1, -15.4], "free_energy_of_reaction_eV": -1.25}, "400 °C": {"log10_prefactor_per_s": 12.7, "log10_rate_once_there_per_s": 0.0, "log10_rate_at_1_bar_per_s": -4.7, "its_range_over_the_methods": [-7.5, -4.6], "free_energy_of_reaction_eV": -1.15}, "900 °C": {"log10_prefactor_per_s": 12.4, "log10_rate_once_there_per_s": 5.1, "log10_rate_at_1_bar_per_s": -0.7, "its_range_over_the_methods": [-2.3, -0.6], "free_energy_of_reaction_eV": -1.0}}}}, {"cell": 4, "atoms_M_and_X": [13, 83], "chosen_for": "a low top", "outcome": "The path has one saddle.", "over_the_free_gas_and_the_bare_film_eV": {"before the top": {"r²SCAN+rVV10": -0.41, "r²SCAN": -0.04, "rev-vdW-DF2": -0.33, "PBE0-D3(BJ)": -0.4}, "top": {"r²SCAN+rVV10": 1.23, "r²SCAN": 1.62, "rev-vdW-DF2": 1.2, "PBE0-D3(BJ)": 1.35}, "products": {"r²SCAN+rVV10": -1.56, "r²SCAN": -1.47, "rev-vdW-DF2": -1.46, "PBE0-D3(BJ)": -1.43}}, "barrier_eV": {"r²SCAN+rVV10": 1.63, "r²SCAN": 1.66, "rev-vdW-DF2": 1.53, "PBE0-D3(BJ)": 1.74}, "r²SCAN+rVV10": {"zero-point_energies_to_add_eV": {"before the top": 0.07, "top": -0.04, "products": -0.01}, "top's_imaginary_wavenumber_with_the_rest_of_the_film_held_per_cm": 563, "bare_film": {"M's_neighbours_Å": "N 1.77, N 1.79, C 1.87, C 1.93", "X's_neighbours_Å": "H 1.08, H 1.10, H 1.10, Si 1.87", "angles_at_X_from_M_degrees": [109, 110, 114], "distances_Å": {"M–X": 1.87}, "Bader_charges": {"M": 2.9, "X": -0.7}, "gap_at_Γ_eV": {"r²SCAN+rVV10": 3.81, "PBE0-D3(BJ)": 5.39}}, "before the top": {"distances_Å": {"M–X": 1.85, "M–Y": 4.54, "Y–H": 0.99, "X–H": 3.82}, "Bader_charges": {"M": 2.91, "X": -0.73, "Y": -1.22, "H": 0.62}, "Y's_neighbours_Å": "H 0.99, C 1.41", "gap_at_Γ_eV": {"r²SCAN+rVV10": 3.8, "PBE0-D3(BJ)": 5.38}}, "top": {"distances_Å": {"M–X": 2.23, "M–Y": 1.89, "Y–H": 1.06, "X–H": 1.62}, "Bader_charges": {"M": 2.9, "X": -0.61, "Y": -1.31, "H": 0.6}, "gap_at_Γ_eV": {"r²SCAN+rVV10": 3.82, "PBE0-D3(BJ)": 5.4}}, "products": {"distances_Å": {"M–Y": 1.66}, "Bader_charges": {"M": 3.02, "Y": -1.39}, "Y's_neighbours_Å": "C 1.43, Si 1.66", "gap_at_Γ_eV": {"r²SCAN+rVV10": 3.83, "PBE0-D3(BJ)": 5.41}}, "atoms_about_M_at_the_top_Å": "Si(M) 0.00 0.00 0.00; N 1.25 0.07 1.27; N 0.79 0.94 -1.43; O(Y) -1.20 1.43 0.32; C -0.64 -1.41 -1.15; H(H) -1.49 0.76 1.08; C(X) -1.30 -0.75 1.65; H 0.83 -0.24 2.14; H -0.74 -1.69 1.72; N 2.26 -1.31 -1.15; C -0.73 2.73 0.78; Si 2.46 0.42 -1.54; Si 0.90 -1.97 -2.00; H -1.26 -0.30 2.66; H -2.34 -1.06 1.50; Si -1.87 -0.53 -2.27; H -3.01 -0.60 -0.17; H -0.05 3.11 0.03; H -0.20 2.61 1.73; H -2.29 1.88 -2.07; H 0.33 1.14 3.43; H -1.59 3.39 0.90; H -3.01 2.40 -0.44", "rates": {"25 °C": {"log10_prefactor_per_s": 14.6, "log10_rate_once_there_per_s": -13.0, "log10_rate_at_1_bar_per_s": -16.3, "its_range_over_the_methods": [-22.9, -15.9], "free_energy_of_reaction_eV": -1.44}, "400 °C": {"log10_prefactor_per_s": 13.8, "log10_rate_once_there_per_s": 1.5, "log10_rate_at_1_bar_per_s": -4.9, "its_range_over_the_methods": [-7.8, -4.7], "free_energy_of_reaction_eV": -1.29}, "900 °C": {"log10_prefactor_per_s": 13.6, "log10_rate_once_there_per_s": 6.5, "log10_rate_at_1_bar_per_s": -0.8, "its_range_over_the_methods": [-2.4, -0.7], "free_energy_of_reaction_eV": -1.08}}}}, {"cell": 4, "atoms_M_and_X": [18, 86], "chosen_for": "being typical", "outcome": "The path has one saddle. The barrier counts from another minimum of the molecule's, which lies 0.25 eV under the path's start.", "over_the_free_gas_and_the_bare_film_eV": {"before the top": {"r²SCAN+rVV10": -0.62, "r²SCAN": -0.26, "rev-vdW-DF2": -0.54, "PBE0-D3(BJ)": -0.58}, "top": {"r²SCAN+rVV10": 1.78, "r²SCAN": 2.14, "rev-vdW-DF2": 1.71, "PBE0-D3(BJ)": 1.95}, "products": {"r²SCAN+rVV10": -1.36, "r²SCAN": -1.29, "rev-vdW-DF2": -1.28, "PBE0-D3(BJ)": -1.24}}, "barrier_eV": {"r²SCAN+rVV10": 2.4, "r²SCAN": 2.4, "rev-vdW-DF2": 2.25, "PBE0-D3(BJ)": 2.53}, "r²SCAN+rVV10": {"zero-point_energies_to_add_eV": {"before the top": 0.07, "top": -0.09, "products": -0.02}, "top's_imaginary_wavenumber_with_the_rest_of_the_film_held_per_cm": 1031, "bare_film": {"M's_neighbours_Å": "N 1.74, C 1.87, C 1.88, C 1.89", "X's_neighbours_Å": "H 1.10, H 1.10, H 1.10, Si 1.87", "angles_at_X_from_M_degrees": [111, 111, 112], "distances_Å": {"M–X": 1.87}, "Bader_charges": {"M": 2.88, "X": -0.7}, "gap_at_Γ_eV": {"r²SCAN+rVV10": 3.81, "PBE0-D3(BJ)": 5.39}}, "before the top": {"distances_Å": {"M–X": 1.87, "M–Y": 4.09, "Y–H": 0.98, "X–H": 4.39}, "Bader_charges": {"M": 2.88, "X": -0.71, "Y": -1.2, "H": 0.61}, "Y's_neighbours_Å": "H 0.98, C 1.42", "gap_at_Γ_eV": {"r²SCAN+rVV10": 3.81, "PBE0-D3(BJ)": 5.38}}, "top": {"distances_Å": {"M–X": 2.28, "M–Y": 2.08, "Y–H": 1.29, "X–H": 1.31}, "Bader_charges": {"M": 2.85, "X": -0.53, "Y": -1.24, "H": 0.35}, "gap_at_Γ_eV": {"r²SCAN+rVV10": 3.81, "PBE0-D3(BJ)": 5.39}}, "products": {"distances_Å": {"M–Y": 1.66}, "Bader_charges": {"M": 2.98, "Y": -1.39}, "Y's_neighbours_Å": "C 1.42, Si 1.66", "gap_at_Γ_eV": {"r²SCAN+rVV10": 3.81, "PBE0-D3(BJ)": 5.4}}, "atoms_about_M_at_the_top_Å": "Si(M) 0.00 0.00 0.00; N -0.63 0.50 1.58; H(H) -1.25 -0.29 -1.32; C 1.25 1.26 -0.57; C 0.48 -1.78 0.47; O(Y) -0.21 -0.79 -1.91; H -1.24 -0.28 1.83; C(X) -2.08 0.55 -0.75; H 2.14 1.04 0.05; H 1.55 0.98 -1.58; H -0.28 -2.16 1.17; H 0.45 -2.42 -0.42; H -1.82 1.61 -0.64; H -2.71 0.24 0.08; H 2.21 0.68 1.88; C -0.13 -0.04 -3.10; H -0.41 1.02 -2.95; H -2.66 0.46 -1.68; H 0.90 -0.07 -3.51; H 1.83 -2.40 -2.03; H -0.79 -0.47 -3.86; H -4.37 1.99 -0.79", "rates": {"25 °C": {"log10_prefactor_per_s": 15.0, "log10_rate_once_there_per_s": -25.5, "log10_rate_at_1_bar_per_s": -25.6, "its_range_over_the_methods": [-30.8, -23.6], "free_energy_of_reaction_eV": -1.28}, "400 °C": {"log10_prefactor_per_s": 13.7, "log10_rate_once_there_per_s": -4.3, "log10_rate_at_1_bar_per_s": -8.6, "its_range_over_the_methods": [-11.2, -8.0], "free_energy_of_reaction_eV": -1.18}, "900 °C": {"log10_prefactor_per_s": 13.3, "log10_rate_once_there_per_s": 3.0, "log10_rate_at_1_bar_per_s": -2.8, "its_range_over_the_methods": [-4.4, -2.5], "free_energy_of_reaction_eV": -1.04}}}}], "run_times": ["r²SCAN+rVV10 relaxation of the film alone, in VASP, 5 runs (140 atoms): 214 to 271 s each on 16 vCPUs (AMD EPYC, Intel Xeon).", "a search for the reaction's paths with the learned potential PET-MAD and D3(BJ), 5 runs (146 atoms): 1,021 to 1,394 s each on 8 vCPUs (AMD EPYC, Intel Xeon).", "r²SCAN+rVV10 search for the saddle and its two sides, in VASP, with the learned potential PET-MAD choosing the steps, 6 runs (146 atoms): 1,792 to 2,931 s each on 16 vCPUs (AMD EPYC, Intel Xeon).", "r²SCAN+rVV10 relaxation of the products, in VASP, with the learned potential PET-MAD choosing the steps, 12 runs (141 atoms): 171 to 446 s each on 16 vCPUs (AMD EPYC, Intel Xeon).", "single points in r²SCAN+rVV10, then rev-vdW-DF2, then r²SCAN, then PBE0-D3(BJ), in VASP, 24 runs (5 to 146 atoms): 166 to 1,423 s each on 16 vCPUs (AMD EPYC, Intel Xeon).", "r²SCAN+rVV10 vibrations of the reacting atoms, by finite differences, in VASP, 24 runs (140 to 146 atoms): 1,055 to 3,210 s each on 16 vCPUs (AMD EPYC, Intel Xeon).", "r²SCAN+rVV10 single points with no spin, opposed spins and as a triplet, in VASP, 12 runs (141 to 146 atoms): 370 to 828 s each on 16 vCPUs (AMD EPYC, Intel Xeon).", "r²SCAN+rVV10 relaxation of the film once the gas is taken out, in VASP, with the learned potential PET-MAD choosing the steps, 6 runs (140 atoms): 201 to 341 s each on 16 vCPUs (AMD EPYC, Intel Xeon).", "r²SCAN+rVV10 relaxation and vibrations of the free gas, in VASP, 2 runs (5 to 6 atoms): 632 to 964 s each on 16 vCPUs (AMD EPYC, Intel Xeon)."]}